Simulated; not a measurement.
{"material": "amorphous SiO₂/largely crystalline HfO₂ with an oxide layer of 75% W and 25% Ce", "family": "dipole layers between amorphous silica and largely crystalline hafnia", "design": {"dopant": "W", "codopant": "Ce", "share": 25}, "added_cations_1e14_per_cm2": {"Ce": 1.81, "W": 5.44}, "method": "Learned potentials made this structure. NEP89 quenched the two films, and PET-MAD relaxed them, and then, with every mass set to 25 u, melted the middle of the stack at 5000 K, held it at 3200 K for 4.5 ps, cooled it to 1400 K in 9 ps and then to 100 K, and relaxed it. r²SCAN at 500 eV (PAW, Γ point, dipole correction) then relaxed it for up to 12 steps, towards 0.12 eV/Å. Atoms tagged 0 stayed where the potentials put them, and those tagged 2 moved as one body. The undoped stacks' and crystalline oxides' values were calculated beforehand in the DFT code, with the same PAW files. A threshold shift is the vacuum step of a blank, which is the same stack with a layer of HfO₂, less this stack's.", "check_against_measurements": "This method missed its check: for six elements, differences between mean shifts were 0.32 V off, where 0.25 was allowed and predicting no change gives 0.44. That supports a large change's direction, and not its size. The other quantities are unchecked. No measured shift was compared for Ce. No measured shift was compared for W.", "limits": "There is no silicon channel, gate metal or fixed charge, and the layer was put at the interface by hand. The potentials have no explicit long-range electrostatics. PET-MAD's energies favour large dipoles more than r²SCAN's do, so it probably exaggerates differences between layers. The slab's free faces can set its gap. The melt's height is fixed by an assumed volume for each oxide, which the added thickness mostly repeats.", "note": "This is one small glass. Its step scatters from glass to glass by 0.6 to 1.2 V, depending on the layer, so only the mean of many is a prediction. A state's shares are as the DFT code divides it among the atoms, and another division would give other shares.", "zero_of_the_shifts": "The blank only adds HfO₂ to HfO₂, which should shift nothing, yet its vacuum step lies 0.26 ± 0.05 V from that of the stack with no layer, for an unknown cause. So the zero of these shifts is unsure by about that much, and those from the blank were mostly more negative than the measured ones.", "threshold_shift_of_all_cells_V": {"mean": -0.38, "standard_error": 0.066, "cells": 123, "mean_from_the_stack_with_no_layer": -0.108}, "r2SCAN": {"vacuum_step_hafnia_less_silica_eV": -1.127, "slab_gap_eV": 1.28, "highest_filled_state_shares": {"O": 0.95, "Si": 0.0, "Hf": 0.05, "W": 0.0, "Ce": 0.0}, "lowest_empty_state_shares": {"O": 0.03, "Si": 0.0, "Hf": 0.0, "W": 0.0, "Ce": 0.96}, "threshold_shift_V": -0.517, "largest_force_left_eV_per_angstrom": 0.069, "dopants": {"Ce": {"effective_coordination_number": 6.21, "oxygen_bond_angstrom": 2.314, "share_of_its_oxygens_on_Si": 0.08, "share_of_its_oxygens_on_Hf": 0.46}, "W": {"effective_coordination_number": 4.96, "oxygen_bond_angstrom": 1.86, "share_of_its_oxygens_on_Si": 0.19, "share_of_its_oxygens_on_Hf": 0.52}}, "Si_O_Si_bridges": 44, "oxygens_on_one_Si": 8, "O_O_bonds": 0}, "structure_from_the_learned_potentials": {"cell_angstrom": [10.5, 10.5, 31.0], "elements": "O O O O O O Si Si Si O O O Si O Si Si Si Si O O O O O Si O O O Si O O Si O O O Si O O O Si O O Si O O O O O Si Si O Si O O O O O Si O O Si O Si O Si Si Si O O Si O O O O Hf Hf O Hf Hf O O Hf O O O Hf O O O O O O O Hf O Hf O O O O O Hf Hf O O O Hf Hf Hf O Hf O Hf O O O Hf O Hf O O O O O Hf O O O O O Hf O O Hf O Hf O O O Hf O O Hf Hf O O W W O Ce W O O W W W O O O O O O O O O O O O O O O O O Ce O", "tags": "110011000000110100011000011101011011011011000001000010111000010101010111122221121222212121222121212221222112111121121212212111122212111111112212111111111111111111111111111111", "positions_angstrom": [[10.44, 5.481, 12.887], [0.733, 9.528, 16.674], [2.245, 6.961, 6.262], [9.739, 0.756, 5.476], [9.037, 1.663, 9.929], [6.821, 10.0, 10.562], [4.377, 3.445, 7.044], [8.325, 4.834, 6.824], [2.793, 5.748, 7.191], [3.972, 4.904, 6.412], [1.731, 2.239, 9.114], [9.006, 8.667, 5.804], [3.728, 0.955, 11.982], [3.08, 2.34, 11.388], [6.05, 4.673, 9.052], [7.457, 0.159, 11.91], [5.438, 9.182, 6.88], [8.047, 7.608, 6.601], [8.058, 1.578, 7.247], [0.99, 4.072, 10.875], [3.725, 7.724, 10.941], [2.16, 9.079, 8.013], [0.265, 2.458, 7.052], [9.608, 6.411, 8.835], [4.755, 3.789, 8.604], [7.029, 3.738, 9.972], [0.279, 3.29, 16.88], [10.004, 0.526, 10.687], [3.973, 8.956, 6.205], [8.994, 3.716, 11.62], [6.451, 1.424, 7.124], [7.207, 1.777, 11.755], [1.478, 2.856, 13.641], [10.213, 9.863, 7.683], [10.152, 4.811, 11.439], [0.252, 7.38, 14.716], [1.187, 9.284, 5.605], [5.62, 6.086, 9.675], [0.974, 6.055, 13.971], [9.506, 5.06, 7.937], [9.634, 5.964, 10.392], [0.917, 4.764, 16.781], [5.422, 9.258, 8.523], [1.712, 4.614, 7.662], [3.032, 2.526, 6.93], [6.487, 8.022, 6.474], [5.645, 2.652, 6.412], [4.05, 6.447, 9.942], [9.346, 2.083, 6.386], [3.34, 6.514, 8.503], [2.411, 8.58, 6.477], [6.914, 4.845, 7.671], [6.833, 10.131, 13.282], [8.411, 7.38, 8.21], [0.332, 9.775, 10.011], [9.062, 10.359, 11.823], [1.638, 2.592, 10.707], [0.404, 7.352, 8.606], [8.251, 6.157, 5.887], [1.647, 2.975, 7.685], [6.047, 0.08, 6.321], [3.545, 6.655, 12.22], [5.942, 1.275, 8.657], [8.04, 2.734, 10.756], [10.173, 9.781, 6.062], [5.594, 10.462, 9.616], [8.738, 3.546, 5.902], [4.357, 0.239, 10.651], [0.667, 8.96, 8.627], [3.566, 5.396, 11.143], [0.626, 1.484, 11.393], [4.168, 5.887, 15.546], [9.018, 6.831, 21.75], [2.033, 4.437, 23.992], [9.03, 4.431, 23.998], [0.281, 0.296, 23.7], [0.286, 7.021, 25.093], [7.308, 7.987, 21.325], [5.877, 9.571, 21.612], [7.284, 5.546, 23.713], [9.035, 0.148, 20.18], [7.284, 0.297, 23.707], [5.535, 5.877, 25.524], [0.265, 3.018, 23.509], [3.782, 1.768, 25.093], [5.409, 7.039, 21.363], [2.031, 0.628, 25.51], [3.762, 10.209, 20.755], [5.53, 3.065, 25.478], [1.815, 9.398, 21.822], [2.041, 8.321, 25.456], [3.8, 8.27, 23.505], [0.277, 1.769, 25.092], [7.372, 6.518, 19.859], [3.791, 7.023, 25.092], [1.965, 4.076, 21.854], [9.037, 8.318, 25.47], [4.737, 1.176, 13.221], [2.037, 5.881, 25.516], [2.024, 3.067, 25.459], [5.536, 9.682, 23.988], [0.247, 7.953, 21.41], [9.033, 0.623, 25.518], [3.785, 0.297, 23.698], [5.541, 8.319, 25.468], [7.3, 2.743, 21.458], [3.855, 2.819, 21.402], [5.536, 4.432, 24.001], [5.408, 5.237, 18.115], [1.95, 5.333, 20.139], [2.123, 1.556, 21.202], [5.637, 5.358, 20.065], [5.527, 0.622, 25.516], [9.083, 1.635, 21.612], [4.47, 1.79, 19.622], [7.28, 1.769, 25.1], [5.584, 4.168, 21.854], [9.032, 9.682, 23.991], [3.633, 6.667, 19.56], [9.039, 5.875, 25.522], [3.79, 3.018, 23.512], [10.359, 5.969, 17.128], [3.788, 5.545, 23.708], [3.83, 6.146, 17.535], [5.547, 1.651, 21.817], [7.366, 4.036, 19.944], [4.843, 6.842, 13.159], [9.023, 3.066, 25.476], [7.278, 3.016, 23.515], [2.034, 9.687, 23.985], [9.047, 9.398, 21.852], [0.282, 5.543, 23.707], [3.629, 8.076, 21.138], [0.232, 4.071, 19.9], [0.317, 2.717, 21.354], [9.059, 4.142, 21.895], [2.258, 0.701, 18.36], [7.812, 9.046, 19.65], [7.526, 9.344, 17.605], [2.065, 6.847, 21.584], [0.28, 8.268, 23.507], [7.288, 7.023, 25.1], [9.032, 5.389, 20.291], [7.29, 8.267, 23.51], [0.238, 9.392, 19.894], [5.909, 0.628, 14.7], [5.065, 7.371, 14.966], [1.341, 5.089, 15.216], [3.492, 9.744, 16.912], [5.459, 0.407, 20.189], [2.031, 7.458, 16.947], [4.651, 0.803, 16.078], [1.85, 10.474, 20.003], [1.379, 1.19, 13.985], [0.266, 7.755, 16.51], [4.77, 7.917, 16.988], [2.611, 8.916, 19.301], [8.821, 0.299, 17.972], [10.239, 0.885, 14.632], [6.754, 7.276, 15.187], [9.054, 8.141, 17.078], [6.888, 10.025, 15.891], [5.614, 9.996, 18.583], [2.457, 0.188, 12.762], [2.244, 6.656, 13.17], [2.139, 4.937, 17.872], [0.217, 6.567, 19.878], [4.324, 9.057, 14.79], [0.226, 1.288, 19.688], [7.209, 1.162, 20.028], [2.13, 1.023, 15.61], [3.736, 4.262, 20.077], [0.167, 1.207, 17.04], [6.814, 2.042, 14.864]]}, "structure_after_r2SCAN": {"cell_angstrom": [10.5, 10.5, 31.0], "elements": "O O O O O O Si Si Si O O O Si O Si Si Si Si O O O O O Si O O O Si O O Si O O O Si O O O Si O O Si O O O O O Si Si O Si O O O O O Si O O Si O Si O Si Si Si O O Si O O O O Hf Hf O Hf Hf O O Hf O O O Hf O O O O O O O Hf O Hf O O O O O Hf Hf O O O Hf Hf Hf O Hf O Hf O O O Hf O Hf O O O O O Hf O O O O O Hf O O Hf O Hf O O O Hf O O Hf Hf O O W W O Ce W O O W W W O O O O O O O O O O O O O O O O O Ce O", "tags": "110011000000110100011000011101011011011011000001000010111000010101010111122221121222212121222121212221222112111121121212212111122212111111112212111111111111111111111111111111", "positions_angstrom": [[10.562, 5.563, 12.795], [0.822, 9.593, 16.501], [2.245, 6.961, 6.262], [9.739, 0.756, 5.476], [9.114, 1.719, 9.91], [6.888, 10.007, 10.514], [4.377, 3.445, 7.044], [8.325, 4.834, 6.824], [2.793, 5.748, 7.191], [3.972, 4.904, 6.412], [1.731, 2.239, 9.114], [9.006, 8.667, 5.804], [3.798, 1.045, 11.916], [3.14, 2.414, 11.306], [6.05, 4.673, 9.052], [7.497, 0.194, 11.86], [5.438, 9.182, 6.88], [8.047, 7.608, 6.601], [8.058, 1.578, 7.247], [1.022, 4.112, 10.807], [3.774, 7.847, 10.81], [2.16, 9.079, 8.013], [0.265, 2.458, 7.052], [9.608, 6.411, 8.835], [4.755, 3.789, 8.604], [7.061, 3.771, 9.969], [0.398, 3.336, 16.603], [10.051, 0.567, 10.675], [3.973, 8.956, 6.205], [9.05, 3.739, 11.625], [6.451, 1.424, 7.124], [7.245, 1.804, 11.688], [1.566, 2.977, 13.509], [10.213, 9.863, 7.683], [10.194, 4.842, 11.403], [0.307, 7.478, 14.568], [1.187, 9.284, 5.605], [5.655, 6.113, 9.631], [1.093, 6.192, 13.839], [9.506, 5.06, 7.937], [9.622, 5.98, 10.384], [1.041, 4.808, 16.561], [5.422, 9.258, 8.523], [1.712, 4.614, 7.662], [3.032, 2.526, 6.93], [6.487, 8.022, 6.474], [5.645, 2.652, 6.412], [4.1, 6.51, 9.905], [9.346, 2.083, 6.386], [3.34, 6.514, 8.503], [2.411, 8.58, 6.477], [6.914, 4.845, 7.671], [6.823, 10.215, 13.22], [8.411, 7.38, 8.21], [0.369, 9.812, 10.0], [9.104, 10.407, 11.807], [1.673, 2.635, 10.684], [0.404, 7.352, 8.606], [8.251, 6.157, 5.887], [1.647, 2.975, 7.685], [6.047, 0.08, 6.321], [3.644, 6.857, 12.147], [5.942, 1.275, 8.657], [8.094, 2.78, 10.734], [10.173, 9.781, 6.062], [5.633, 10.46, 9.601], [8.738, 3.546, 5.902], [4.423, 0.268, 10.638], [0.667, 8.96, 8.627], [3.655, 5.524, 11.169], [0.678, 1.518, 11.413], [4.377, 6.031, 15.282], [9.158, 6.878, 21.444], [2.182, 4.486, 23.695], [9.179, 4.48, 23.701], [0.43, 0.345, 23.403], [0.435, 7.07, 24.796], [7.444, 8.033, 21.046], [6.016, 9.63, 21.358], [7.433, 5.595, 23.416], [9.16, 0.214, 19.919], [7.433, 0.346, 23.41], [5.684, 5.926, 25.227], [0.414, 3.066, 23.212], [3.931, 1.817, 24.796], [5.548, 7.099, 21.05], [2.18, 0.677, 25.213], [3.892, 10.28, 20.509], [5.679, 3.114, 25.18], [1.951, 9.451, 21.525], [2.19, 8.37, 25.159], [3.949, 8.319, 23.208], [0.426, 1.818, 24.795], [7.52, 6.589, 19.552], [3.94, 7.072, 24.795], [2.106, 4.132, 21.555], [9.186, 8.367, 25.173], [4.79, 1.36, 13.141], [2.186, 5.93, 25.219], [2.174, 3.116, 25.162], [5.685, 9.732, 23.691], [0.382, 8.009, 21.128], [9.182, 0.672, 25.221], [3.934, 0.346, 23.401], [5.69, 8.368, 25.171], [7.442, 2.811, 21.163], [3.988, 2.894, 21.114], [5.685, 4.481, 23.704], [5.547, 5.297, 17.824], [2.099, 5.404, 19.86], [2.256, 1.624, 20.926], [5.804, 5.41, 19.762], [5.676, 0.671, 25.219], [9.216, 1.696, 21.334], [4.595, 1.848, 19.356], [7.429, 1.818, 24.803], [5.739, 4.222, 21.546], [9.181, 9.731, 23.694], [3.74, 6.745, 19.261], [9.188, 5.924, 25.225], [3.939, 3.067, 23.215], [10.466, 5.989, 16.928], [3.937, 5.594, 23.411], [3.954, 6.183, 17.263], [5.681, 1.711, 21.554], [7.518, 4.099, 19.64], [4.976, 7.146, 13.008], [9.172, 3.115, 25.179], [7.427, 3.065, 23.218], [2.183, 9.736, 23.688], [9.195, 9.442, 21.56], [0.431, 5.592, 23.41], [3.774, 8.132, 20.846], [0.375, 4.14, 19.598], [0.439, 2.8, 21.066], [9.207, 4.199, 21.583], [2.367, 0.818, 18.108], [7.914, 9.124, 19.399], [7.62, 9.387, 17.377], [2.213, 6.914, 21.3], [0.429, 8.317, 23.21], [7.437, 7.072, 24.802], [9.18, 5.46, 19.975], [7.439, 8.316, 23.213], [0.395, 9.466, 19.609], [5.986, 0.856, 14.596], [5.236, 7.584, 14.83], [1.525, 5.201, 15.036], [3.622, 9.884, 16.767], [5.587, 0.476, 19.958], [2.136, 7.503, 16.748], [4.735, 1.029, 15.965], [1.98, 10.554, 19.752], [1.434, 1.304, 13.807], [0.373, 7.8, 16.368], [4.874, 8.0, 16.807], [2.806, 9.038, 18.983], [8.948, 0.332, 17.738], [10.301, 0.994, 14.479], [6.931, 7.533, 15.078], [9.166, 8.177, 16.939], [6.976, 10.261, 15.767], [5.711, 10.057, 18.344], [2.546, 0.247, 12.671], [2.345, 6.883, 13.091], [2.276, 4.964, 17.628], [0.372, 6.653, 19.584], [4.427, 9.254, 14.692], [0.35, 1.359, 19.416], [7.337, 1.231, 19.752], [2.208, 1.108, 15.414], [3.89, 4.339, 19.795], [0.271, 1.243, 16.834], [6.904, 2.27, 14.686]]}, "run_times": ["melt and quench of 2 cells with the learned potential PET-MAD, 64 runs (174 atoms): 2,205 to 5,605 s each on 4 vCPUs (AMD EPYC, Intel Xeon).", "r²SCAN relaxation, 128 runs (174 atoms): 479 to 16,549 s each on 16 vCPUs (AMD EPYC, Intel Xeon).", "HSE06 single point, 4 runs (174 atoms): 662 to 1,140 s each on 16 vCPUs (AMD EPYC, Intel Xeon)."]}